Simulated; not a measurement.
{"formula": "Ru2Ir", "space_group": "C2/m", "property": "Bader charges", "method": {"name": "r²SCAN, with Bader's analysis of the density", "program": "our DFT code", "known_error": "In our tests on over 100 crystals, our DFT code's and VASP's mean charges of an element differed by 0.01 e in the median, and by about 0.3 e at most, in perchlorates, where our DFT code's match a calculation with all the electrons."}, "notes": ["A Bader charge is not an oxidation state: in a salt it's usually smaller, and in an alloy it also counts how the atoms share the space.", "Our own script averages the atoms' charges, and gives any maximum of the density on a bond between two like atoms of a non-metal or metalloid to those atoms.", "Electrons between the atoms, as in an electride, count as an atom's unless the density has a maximum there.", "The values leave out spin–orbit coupling."], "caution": "The crystal's structure or ground state is in some doubt; see the notes after the results.", "values": {"mean_charges_e": {"Ru": 0.15, "Ir": -0.3}, "mean_basin_volumes_Å3": {"Ru": 13.1, "Ir": 15.0}}, "structure": {"cell": {"a": 9.799, "b": 2.713, "c": 6.373, "beta": 103.66}, "sites": [["Ru", "4i", 0.1405, 0, 0.0284], ["Ru", "4i", 0.1955, 0, 0.6409], ["Ir", "4i", 0.4718, 0, 0.6956]], "relaxed_in": "r²SCAN", "starting_structure": "a calculated one from the Alexandria database"}, "ground_state": {"method": "r²SCAN", "program": "our DFT code", "energy_above_hull_meV_per_atom": 5, "magnetic_order": "none"}, "notes_on_the_results": {"notes": ["The remaining notes are on the crystal's structure and ground state.", "The crystal lies 5 meV per atom above another structure of this formula, one from Alexandria in space group Cmcm."]}, "run_times": {"this_property": ["Our DFT code, r²SCAN single point with Bader charges (6 atoms, 1,152 k-points): 32 s on 4 vCPUs (Intel Xeon)."]}}